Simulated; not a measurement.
{"formula": "Ba4P3", "space_group": "Pbam", "property": "infrared spectrum", "method": {"name": "r²SCAN+rVV10, from the harmonic vibrations at Γ and the Born charges, with the response to a field in r²SCAN", "program": "dft", "known_error": "In our tests of r²SCAN on 200 measured infrared and Raman lines of 41 crystals, half of the frequencies were within 1.6% and nine in ten within 7%, soft ones worst, but no intensity was compared with a measurement."}, "notes": ["By symmetry, the optical modes are 23Ag + 23B1g + 19B2g + 19B3g, seen in Raman spectra alone; 16B1u + 24B2u + 24B3u, seen in infrared spectra alone; and 17Au, seen in neither.", "Only a few kinds of bond are examined in naming a mode's motion, so it may also stretch others.", "The lines are at their harmonic, transverse frequencies. Stability away from Γ wasn't calculated. Intensities are areas, averaged over directions and for a mole of the formula as it's written. A relative one has the largest as 100, and is null where symmetry forbids the line. Brackets give the direction of the field that is absorbed. Only the main shares of the kinetic energy are given."], "caution": "Some of these results are doubtful; see the notes after them.", "values": {"infrared_active_lines": 64, "strongest_line_cm-1": 145, "its_intensity_km_per_mol": 592, "total_intensity_km_per_mol": 3565, "highest_polar_longitudinal_frequency_cm-1": 268, "lines": [{"frequency_cm-1": 22, "symmetry": "B3u (∥ a)", "relative_intensity": 0, "raman_active": false, "kinetic_energy": "Ba 90%"}, {"frequency_cm-1": 23, "symmetry": "Au", "relative_intensity": null, "raman_active": false, "kinetic_energy": "Ba 88%"}, {"frequency_cm-1": 27, "symmetry": "B1g", "relative_intensity": null, "raman_active": true, "kinetic_energy": "Ba 99%"}, {"frequency_cm-1": 31, "symmetry": "B2u (∥ b)", "relative_intensity": 0, "raman_active": false, "kinetic_energy": "Ba 92%"}, {"frequency_cm-1": 33, "symmetry": "B2u (∥ b)", "relative_intensity": 2, "raman_active": false, "kinetic_energy": "Ba 92%"}, {"frequency_cm-1": 39, "symmetry": "B3u (∥ a)", "relative_intensity": 0, "raman_active": false, "kinetic_energy": "Ba 91%"}, {"frequency_cm-1": 39, "symmetry": "B2g", "relative_intensity": null, "raman_active": true, "kinetic_energy": "Ba 93%"}, {"frequency_cm-1": 40, "symmetry": "B1u (∥ c)", "relative_intensity": 0, "raman_active": false, "kinetic_energy": "Ba 93%"}, {"frequency_cm-1": 40, "symmetry": "B3u (∥ a)", "relative_intensity": 2, "raman_active": false, "kinetic_energy": "Ba 89%"}, {"frequency_cm-1": 40, "symmetry": "B2u (∥ b)", "relative_intensity": 2, "raman_active": false, "kinetic_energy": "Ba 88%"}, {"frequency_cm-1": 40, "symmetry": "Au", "relative_intensity": null, "raman_active": false, "kinetic_energy": "Ba 93%"}, {"frequency_cm-1": 41, "symmetry": "B3g", "relative_intensity": null, "raman_active": true, "kinetic_energy": "Ba 94%"}, {"frequency_cm-1": 43, "symmetry": "B2g", "relative_intensity": null, "raman_active": true, "kinetic_energy": "Ba 86%"}, {"frequency_cm-1": 43, "symmetry": "Ag", "relative_intensity": null, "raman_active": true, "kinetic_energy": "Ba 99%"}, {"frequency_cm-1": 44, "symmetry": "B1g", "relative_intensity": null, "raman_active": true, "kinetic_energy": "Ba 97%"}, {"frequency_cm-1": 45, "symmetry": "Ag", "relative_intensity": null, "raman_active": true, "kinetic_energy": "Ba 95%"}, {"frequency_cm-1": 46, "symmetry": "B1u (∥ c)", "relative_intensity": 0, "raman_active": false, "kinetic_energy": "Ba 89%"}, {"frequency_cm-1": 46, "symmetry": "B2u (∥ b)", "relative_intensity": 1, "raman_active": false, "kinetic_energy": "Ba 87%"}, {"frequency_cm-1": 47, "symmetry": "B3u (∥ a)", "relative_intensity": 0, "raman_active": false, "kinetic_energy": "Ba 91%"}, {"frequency_cm-1": 47, "symmetry": "B3g", "relative_intensity": null, "raman_active": true, "kinetic_energy": "Ba 93%"}, {"frequency_cm-1": 48, "symmetry": "Au", "relative_intensity": null, "raman_active": false, "kinetic_energy": "Ba 94%"}, {"frequency_cm-1": 49, "symmetry": "Ag", "relative_intensity": null, "raman_active": true, "kinetic_energy": "Ba 97%"}, {"frequency_cm-1": 50, "symmetry": "B1g", "relative_intensity": null, "raman_active": true, "kinetic_energy": "Ba 96%"}, {"frequency_cm-1": 50, "symmetry": "B2u (∥ b)", "relative_intensity": 0, "raman_active": false, "kinetic_energy": "Ba 92%"}, {"frequency_cm-1": 53, "symmetry": "B3g", "relative_intensity": null, "raman_active": true, "kinetic_energy": "Ba 89%"}, {"frequency_cm-1": 54, "symmetry": "B2g", "relative_intensity": null, "raman_active": true, "kinetic_energy": "Ba 96%"}, {"frequency_cm-1": 54, "symmetry": "B3u (∥ a)", "relative_intensity": 1, "raman_active": false, "kinetic_energy": "Ba 94%"}, {"frequency_cm-1": 56, "symmetry": "Au", "relative_intensity": null, "raman_active": false, "kinetic_energy": "Ba 94%"}, {"frequency_cm-1": 58, "symmetry": "B3g", "relative_intensity": null, "raman_active": true, "kinetic_energy": "Ba 96%"}, {"frequency_cm-1": 59, "symmetry": "Ag", "relative_intensity": null, "raman_active": true, "kinetic_energy": "Ba 97%"}, {"frequency_cm-1": 59, "symmetry": "B1u (∥ c)", "relative_intensity": 0, "raman_active": false, "kinetic_energy": "Ba 99%"}, {"frequency_cm-1": 62, "symmetry": "B1g", "relative_intensity": null, "raman_active": true, "kinetic_energy": "Ba 95%"}, {"frequency_cm-1": 62, "symmetry": "Ag", "relative_intensity": null, "raman_active": true, "kinetic_energy": "Ba 99%"}, {"frequency_cm-1": 62, "symmetry": "B2u (∥ b)", "relative_intensity": 0, "raman_active": false, "kinetic_energy": "Ba 92%"}, {"frequency_cm-1": 62, "symmetry": "B3g", "relative_intensity": null, "raman_active": true, "kinetic_energy": "Ba 89%"}, {"frequency_cm-1": 63, "symmetry": "B2g", "relative_intensity": null, "raman_active": true, "kinetic_energy": "Ba 98%"}, {"frequency_cm-1": 64, "symmetry": "B1u (∥ c)", "relative_intensity": 0, "raman_active": false, "kinetic_energy": "Ba 96%"}, {"frequency_cm-1": 64, "symmetry": "B2g", "relative_intensity": null, "raman_active": true, "kinetic_energy": "Ba 96%"}, {"frequency_cm-1": 66, "symmetry": "B3u (∥ a)", "relative_intensity": 3, "raman_active": false, "kinetic_energy": "Ba 88%"}, {"frequency_cm-1": 66, "symmetry": "B2u (∥ b)", "relative_intensity": 6, "raman_active": false, "kinetic_energy": "Ba 91%"}, {"frequency_cm-1": 68, "symmetry": "Ag", "relative_intensity": null, "raman_active": true, "kinetic_energy": "Ba 89%"}, {"frequency_cm-1": 68, "symmetry": "B3u (∥ a)", "relative_intensity": 0, "raman_active": false, "kinetic_energy": "Ba 91%"}, {"frequency_cm-1": 68, "symmetry": "B1g", "relative_intensity": null, "raman_active": true, "kinetic_energy": "Ba 96%"}, {"frequency_cm-1": 69, "symmetry": "B3g", "relative_intensity": null, "raman_active": true, "kinetic_energy": "Ba 91%"}, {"frequency_cm-1": 71, "symmetry": "Au", "relative_intensity": null, "raman_active": false, "kinetic_energy": "Ba 94%"}, {"frequency_cm-1": 72, "symmetry": "Au", "relative_intensity": null, "raman_active": false, "kinetic_energy": "Ba 93%"}, {"frequency_cm-1": 73, "symmetry": "B1g", "relative_intensity": null, "raman_active": true, "kinetic_energy": "Ba 96%"}, {"frequency_cm-1": 73, "symmetry": "B1u (∥ c)", "relative_intensity": 3, "raman_active": false, "kinetic_energy": "Ba 95%"}, {"frequency_cm-1": 74, "symmetry": "B2g", "relative_intensity": null, "raman_active": true, "kinetic_energy": "Ba 79%, P 21%"}, {"frequency_cm-1": 75, "symmetry": "B3u (∥ a)", "relative_intensity": 0, "raman_active": false, "kinetic_energy": "Ba 90%"}, {"frequency_cm-1": 76, "symmetry": "Ag", "relative_intensity": null, "raman_active": true, "kinetic_energy": "Ba 97%"}, {"frequency_cm-1": 77, "symmetry": "B2g", "relative_intensity": null, "raman_active": true, "kinetic_energy": "Ba 97%"}, {"frequency_cm-1": 77, "symmetry": "Au", "relative_intensity": null, "raman_active": false, "kinetic_energy": "Ba 95%"}, {"frequency_cm-1": 79, "symmetry": "B2u (∥ b)", "relative_intensity": 9, "raman_active": false, "kinetic_energy": "Ba 91%"}, {"frequency_cm-1": 80, "symmetry": "B1u (∥ c)", "relative_intensity": 3, "raman_active": false, "kinetic_energy": "Ba 91%"}, {"frequency_cm-1": 81, "symmetry": "B1g", "relative_intensity": null, "raman_active": true, "kinetic_energy": "Ba 88%"}, {"frequency_cm-1": 82, "symmetry": "B3g", "relative_intensity": null, "raman_active": true, "kinetic_energy": "Ba 93%"}, {"frequency_cm-1": 82, "symmetry": "Au", "relative_intensity": null, "raman_active": false, "kinetic_energy": "Ba 92%"}, {"frequency_cm-1": 83, "symmetry": "B3g", "relative_intensity": null, "raman_active": true, "kinetic_energy": "Ba 89%"}, {"frequency_cm-1": 83, "symmetry": "B3u (∥ a)", "relative_intensity": 0, "raman_active": false, "kinetic_energy": "Ba 87%"}, {"frequency_cm-1": 84, "symmetry": "Ag", "relative_intensity": null, "raman_active": true, "kinetic_energy": "Ba 97%"}, {"frequency_cm-1": 85, "symmetry": "B1g", "relative_intensity": null, "raman_active": true, "kinetic_energy": "Ba 96%"}, {"frequency_cm-1": 86, "symmetry": "B2g", "relative_intensity": null, "raman_active": true, "kinetic_energy": "Ba 93%"}, {"frequency_cm-1": 86, "symmetry": "B1u (∥ c)", "relative_intensity": 0, "raman_active": false, "kinetic_energy": "Ba 87%"}, {"frequency_cm-1": 86, "symmetry": "Ag", "relative_intensity": null, "raman_active": true, "kinetic_energy": "Ba 93%"}, {"frequency_cm-1": 87, "symmetry": "B2u (∥ b)", "relative_intensity": 3, "raman_active": false, "kinetic_energy": "Ba 91%"}, {"frequency_cm-1": 88, "symmetry": "B2g", "relative_intensity": null, "raman_active": true, "kinetic_energy": "Ba 88%"}, {"frequency_cm-1": 91, "symmetry": "B3u (∥ a)", "relative_intensity": 4, "raman_active": false, "kinetic_energy": "Ba 89%"}, {"frequency_cm-1": 92, "symmetry": "B1g", "relative_intensity": null, "raman_active": true, "kinetic_energy": "Ba 92%"}, {"frequency_cm-1": 92, "symmetry": "B3g", "relative_intensity": null, "raman_active": true, "kinetic_energy": "Ba 98%"}, {"frequency_cm-1": 94, "symmetry": "Ag", "relative_intensity": null, "raman_active": true, "kinetic_energy": "Ba 95%"}, {"frequency_cm-1": 94, "symmetry": "B2u (∥ b)", "relative_intensity": 0, "raman_active": false, "kinetic_energy": "Ba 91%"}, {"frequency_cm-1": 94, "symmetry": "B2u (∥ b)", "relative_intensity": 4, "raman_active": false, "kinetic_energy": "Ba 90%"}, {"frequency_cm-1": 94, "symmetry": "B3u (∥ a)", "relative_intensity": 0, "raman_active": false, "kinetic_energy": "Ba 93%"}, {"frequency_cm-1": 96, "symmetry": "B3u (∥ a)", "relative_intensity": 0, "raman_active": false, "kinetic_energy": "Ba 84%, P 16%"}, {"frequency_cm-1": 97, "symmetry": "B3g", "relative_intensity": null, "raman_active": true, "kinetic_energy": "Ba 97%"}, {"frequency_cm-1": 98, "symmetry": "B2g", "relative_intensity": null, "raman_active": true, "kinetic_energy": "Ba 98%"}, {"frequency_cm-1": 99, "symmetry": "Au", "relative_intensity": null, "raman_active": false, "kinetic_energy": "Ba 93%"}, {"frequency_cm-1": 99, "symmetry": "B1u (∥ c)", "relative_intensity": 2, "raman_active": false, "kinetic_energy": "Ba 93%"}, {"frequency_cm-1": 100, "symmetry": "Ag", "relative_intensity": null, "raman_active": true, "kinetic_energy": "Ba 94%"}, {"frequency_cm-1": 101, "symmetry": "B2u (∥ b)", "relative_intensity": 1, "raman_active": false, "kinetic_energy": "Ba 92%"}, {"frequency_cm-1": 102, "symmetry": "B1g", "relative_intensity": null, "raman_active": true, "kinetic_energy": "Ba 91%"}, {"frequency_cm-1": 104, "symmetry": "B3u (∥ a)", "relative_intensity": 2, "raman_active": false, "kinetic_energy": "Ba 98%"}, {"frequency_cm-1": 104, "symmetry": "B1g", "relative_intensity": null, "raman_active": true, "kinetic_energy": "Ba 96%"}, {"frequency_cm-1": 105, "symmetry": "Ag", "relative_intensity": null, "raman_active": true, "kinetic_energy": "Ba 73%, P 27%"}, {"frequency_cm-1": 108, "symmetry": "B1g", "relative_intensity": null, "raman_active": true, "kinetic_energy": "Ba 97%"}, {"frequency_cm-1": 109, "symmetry": "B1u (∥ c)", "relative_intensity": 0, "raman_active": false, "kinetic_energy": "Ba 89%"}, {"frequency_cm-1": 109, "symmetry": "B2u (∥ b)", "relative_intensity": 0, "raman_active": false, "kinetic_energy": "Ba 86%"}, {"frequency_cm-1": 115, "symmetry": "Ag", "relative_intensity": null, "raman_active": true, "kinetic_energy": "P 55%, Ba 45%"}, {"frequency_cm-1": 119, "symmetry": "B2g", "relative_intensity": null, "raman_active": true, "kinetic_energy": "Ba 90%"}, {"frequency_cm-1": 120, "symmetry": "B1g", "relative_intensity": null, "raman_active": true, "kinetic_energy": "Ba 98%"}, {"frequency_cm-1": 124, "symmetry": "B3g", "relative_intensity": null, "raman_active": true, "kinetic_energy": "Ba 71%, P 29%"}, {"frequency_cm-1": 126, "symmetry": "Au", "relative_intensity": null, "raman_active": false, "kinetic_energy": "Ba 92%"}, {"frequency_cm-1": 128, "symmetry": "B3u (∥ a)", "relative_intensity": 25, "raman_active": false, "kinetic_energy": "P 82%, Ba 18%"}, {"frequency_cm-1": 129, "symmetry": "B2u (∥ b)", "relative_intensity": 9, "raman_active": false, "kinetic_energy": "P 78%, Ba 22%"}, {"frequency_cm-1": 133, "symmetry": "Ag", "relative_intensity": null, "raman_active": true, "kinetic_energy": "Ba 93%"}, {"frequency_cm-1": 134, "symmetry": "B2g", "relative_intensity": null, "raman_active": true, "kinetic_energy": "P 69%, Ba 31%"}, {"frequency_cm-1": 135, "symmetry": "B1g", "relative_intensity": null, "raman_active": true, "kinetic_energy": "P 75%, Ba 25%"}, {"frequency_cm-1": 136, "symmetry": "B3g", "relative_intensity": null, "raman_active": true, "kinetic_energy": "P 68%, Ba 32%"}, {"frequency_cm-1": 137, "symmetry": "B1u (∥ c)", "relative_intensity": 7, "raman_active": false, "kinetic_energy": "P 74%, Ba 26%"}, {"frequency_cm-1": 141, "symmetry": "Au", "relative_intensity": null, "raman_active": false, "kinetic_energy": "P 81%, Ba 19%"}, {"frequency_cm-1": 143, "symmetry": "B3g", "relative_intensity": null, "raman_active": true, "kinetic_energy": "P 64%, Ba 36%"}, {"frequency_cm-1": 145, "symmetry": "B1u (∥ c)", "relative_intensity": 100, "raman_active": false, "kinetic_energy": "P 86%", "motion": "shifts P₂ groups"}, {"frequency_cm-1": 145, "symmetry": "B2g", "relative_intensity": null, "raman_active": true, "kinetic_energy": "P 80%, Ba 20%"}, {"frequency_cm-1": 146, "symmetry": "B2u (∥ b)", "relative_intensity": 89, "raman_active": false, "kinetic_energy": "P 79%, Ba 21%"}, {"frequency_cm-1": 146, "symmetry": "B3u (∥ a)", "relative_intensity": 46, "raman_active": false, "kinetic_energy": "P 78%, Ba 22%"}, {"frequency_cm-1": 147, "symmetry": "Au", "relative_intensity": null, "raman_active": false, "kinetic_energy": "P 91%", "motion": "shifts P₂ groups"}, {"frequency_cm-1": 152, "symmetry": "Ag", "relative_intensity": null, "raman_active": true, "kinetic_energy": "P 88%"}, {"frequency_cm-1": 152, "symmetry": "Au", "relative_intensity": null, "raman_active": false, "kinetic_energy": "P 86%"}, {"frequency_cm-1": 152, "symmetry": "B3u (∥ a)", "relative_intensity": 0, "raman_active": false, "kinetic_energy": "P 91%", "motion": "shifts P₂ groups"}, {"frequency_cm-1": 152, "symmetry": "B1u (∥ c)", "relative_intensity": 18, "raman_active": false, "kinetic_energy": "P 91%"}, {"frequency_cm-1": 156, "symmetry": "B2u (∥ b)", "relative_intensity": 1, "raman_active": false, "kinetic_energy": "P 87%", "motion": "shifts P₂ groups"}, {"frequency_cm-1": 158, "symmetry": "B2u (∥ b)", "relative_intensity": 6, "raman_active": false, "kinetic_energy": "P 80%, Ba 20%"}, {"frequency_cm-1": 158, "symmetry": "B3u (∥ a)", "relative_intensity": 26, "raman_active": false, "kinetic_energy": "P 85%, Ba 15%"}, {"frequency_cm-1": 166, "symmetry": "B2u (∥ b)", "relative_intensity": 4, "raman_active": false, "kinetic_energy": "P 91%"}, {"frequency_cm-1": 169, "symmetry": "B3u (∥ a)", "relative_intensity": 21, "raman_active": false, "kinetic_energy": "P 84%, Ba 16%"}, {"frequency_cm-1": 170, "symmetry": "B2g", "relative_intensity": null, "raman_active": true, "kinetic_energy": "P 98%", "motion": "turns P₂ groups"}, {"frequency_cm-1": 171, "symmetry": "B1u (∥ c)", "relative_intensity": 0, "raman_active": false, "kinetic_energy": "P 89%", "motion": "shifts P₂ groups"}, {"frequency_cm-1": 172, "symmetry": "B3g", "relative_intensity": null, "raman_active": true, "kinetic_energy": "P 98%", "motion": "turns P₂ groups"}, {"frequency_cm-1": 172, "symmetry": "B2u (∥ b)", "relative_intensity": 4, "raman_active": false, "kinetic_energy": "P 85%, Ba 15%"}, {"frequency_cm-1": 174, "symmetry": "B1g", "relative_intensity": null, "raman_active": true, "kinetic_energy": "P 92%"}, {"frequency_cm-1": 175, "symmetry": "Ag", "relative_intensity": null, "raman_active": true, "kinetic_energy": "P 94%"}, {"frequency_cm-1": 176, "symmetry": "B3u (∥ a)", "relative_intensity": 15, "raman_active": false, "kinetic_energy": "P 84%, Ba 16%"}, {"frequency_cm-1": 177, "symmetry": "B2u (∥ b)", "relative_intensity": 5, "raman_active": false, "kinetic_energy": "P 91%", "motion": "shifts P₂ groups"}, {"frequency_cm-1": 179, "symmetry": "Au", "relative_intensity": null, "raman_active": false, "kinetic_energy": "P 90%"}, {"frequency_cm-1": 179, "symmetry": "Ag", "relative_intensity": null, "raman_active": true, "kinetic_energy": "P 91%"}, {"frequency_cm-1": 180, "symmetry": "B1g", "relative_intensity": null, "raman_active": true, "kinetic_energy": "P 92%"}, {"frequency_cm-1": 182, "symmetry": "B3g", "relative_intensity": null, "raman_active": true, "kinetic_energy": "P 90%"}, {"frequency_cm-1": 186, "symmetry": "B3u (∥ a)", "relative_intensity": 43, "raman_active": false, "kinetic_energy": "P 82%, Ba 18%"}, {"frequency_cm-1": 186, "symmetry": "B2g", "relative_intensity": null, "raman_active": true, "kinetic_energy": "P 91%"}, {"frequency_cm-1": 189, "symmetry": "Ag", "relative_intensity": null, "raman_active": true, "kinetic_energy": "P 99%", "motion": "turns P₂ groups"}, {"frequency_cm-1": 190, "symmetry": "B1g", "relative_intensity": null, "raman_active": true, "kinetic_energy": "P 98%", "motion": "turns P₂ groups"}, {"frequency_cm-1": 193, "symmetry": "B3g", "relative_intensity": null, "raman_active": true, "kinetic_energy": "P 98%", "motion": "turns P₂ groups"}, {"frequency_cm-1": 194, "symmetry": "Au", "relative_intensity": null, "raman_active": false, "kinetic_energy": "P 96%", "motion": "shifts P₂ groups"}, {"frequency_cm-1": 194, "symmetry": "B2g", "relative_intensity": null, "raman_active": true, "kinetic_energy": "P 99%", "motion": "turns P₂ groups"}, {"frequency_cm-1": 198, "symmetry": "B3u (∥ a)", "relative_intensity": 2, "raman_active": false, "kinetic_energy": "P 92%"}, {"frequency_cm-1": 198, "symmetry": "B2g", "relative_intensity": null, "raman_active": true, "kinetic_energy": "P 98%", "motion": "turns P₂ groups"}, {"frequency_cm-1": 199, "symmetry": "B3g", "relative_intensity": null, "raman_active": true, "kinetic_energy": "P 99%", "motion": "turns P₂ groups"}, {"frequency_cm-1": 199, "symmetry": "B2u (∥ b)", "relative_intensity": 27, "raman_active": false, "kinetic_energy": "P 85%, Ba 15%"}, {"frequency_cm-1": 203, "symmetry": "B1g", "relative_intensity": null, "raman_active": true, "kinetic_energy": "P 94%"}, {"frequency_cm-1": 204, "symmetry": "Ag", "relative_intensity": null, "raman_active": true, "kinetic_energy": "P 95%"}, {"frequency_cm-1": 210, "symmetry": "B1u (∥ c)", "relative_intensity": 4, "raman_active": false, "kinetic_energy": "P 97%"}, {"frequency_cm-1": 211, "symmetry": "B2g", "relative_intensity": null, "raman_active": true, "kinetic_energy": "P 92%"}, {"frequency_cm-1": 213, "symmetry": "B3u (∥ a)", "relative_intensity": 3, "raman_active": false, "kinetic_energy": "P 93%"}, {"frequency_cm-1": 219, "symmetry": "B1g", "relative_intensity": null, "raman_active": true, "kinetic_energy": "P 93%"}, {"frequency_cm-1": 219, "symmetry": "B1u (∥ c)", "relative_intensity": 31, "raman_active": false, "kinetic_energy": "P 90%"}, {"frequency_cm-1": 222, "symmetry": "B3g", "relative_intensity": null, "raman_active": true, "kinetic_energy": "P 95%"}, {"frequency_cm-1": 223, "symmetry": "Ag", "relative_intensity": null, "raman_active": true, "kinetic_energy": "P 98%"}, {"frequency_cm-1": 224, "symmetry": "B2u (∥ b)", "relative_intensity": 0, "raman_active": false, "kinetic_energy": "P 95%"}, {"frequency_cm-1": 225, "symmetry": "B3u (∥ a)", "relative_intensity": 16, "raman_active": false, "kinetic_energy": "P 90%"}, {"frequency_cm-1": 227, "symmetry": "B2u (∥ b)", "relative_intensity": 2, "raman_active": false, "kinetic_energy": "P 92%"}, {"frequency_cm-1": 231, "symmetry": "Au", "relative_intensity": null, "raman_active": false, "kinetic_energy": "P 88%"}, {"frequency_cm-1": 232, "symmetry": "B1u (∥ c)", "relative_intensity": 44, "raman_active": false, "kinetic_energy": "P 89%"}, {"frequency_cm-1": 232, "symmetry": "B2g", "relative_intensity": null, "raman_active": true, "kinetic_energy": "P 88%"}, {"frequency_cm-1": 233, "symmetry": "B3g", "relative_intensity": null, "raman_active": true, "kinetic_energy": "P 89%"}, {"frequency_cm-1": 235, "symmetry": "Au", "relative_intensity": null, "raman_active": false, "kinetic_energy": "P 97%"}, {"frequency_cm-1": 243, "symmetry": "B1g", "relative_intensity": null, "raman_active": true, "kinetic_energy": "P 95%"}, {"frequency_cm-1": 257, "symmetry": "B3u (∥ a)", "relative_intensity": 0, "raman_active": false, "kinetic_energy": "P 99%"}, {"frequency_cm-1": 257, "symmetry": "B1g", "relative_intensity": null, "raman_active": true, "kinetic_energy": "P 98%"}, {"frequency_cm-1": 259, "symmetry": "B2u (∥ b)", "relative_intensity": 0, "raman_active": false, "kinetic_energy": "P 99%"}, {"frequency_cm-1": 262, "symmetry": "Ag", "relative_intensity": null, "raman_active": true, "kinetic_energy": "P 97%"}, {"frequency_cm-1": 374, "symmetry": "B1g", "relative_intensity": null, "raman_active": true, "kinetic_energy": "P 100%", "motion": "stretches P–P"}, {"frequency_cm-1": 374, "symmetry": "Ag", "relative_intensity": null, "raman_active": true, "kinetic_energy": "P 100%", "motion": "stretches P–P"}, {"frequency_cm-1": 400, "symmetry": "Ag", "relative_intensity": null, "raman_active": true, "kinetic_energy": "P 100%", "motion": "stretches P–P"}, {"frequency_cm-1": 400, "symmetry": "B1g", "relative_intensity": null, "raman_active": true, "kinetic_energy": "P 100%", "motion": "stretches P–P"}]}, "structure": {"cell": {"a": 12.553, "b": 13.217, "c": 11.294}, "sites": [["Ba", "4e", 0, 0, 0.1827], ["Ba", "4g", 0.1068, 0.2934, 0], ["Ba", "4g", 0.2255, 0.5829, 0], ["Ba", "4h", 0.1227, 0.1296, 0.5], ["Ba", "8i", 0.096, 0.7367, 0.2815], ["Ba", "8i", 0.172, 0.4336, 0.3182], ["P", "4f", 0, 0.5, 0.1014], ["P", "4g", 0.1371, 0.8609, 0], ["P", "4h", 0.0333, 0.5792, 0.5], ["P", "4h", 0.1373, 0.887, 0.5], ["P", "8i", 0.1648, 0.1785, 0.236]], "relaxed_in": "r²SCAN+rVV10", "starting_structure": "a calculated one from the Materials Project"}, "ground_state": {"method": "r²SCAN+rVV10", "program": "dft", "energy_above_hull_meV_per_atom": 0, "magnetic_order": "none"}, "notes_on_the_results": {"notes": ["The second strongest line, at 146 cm⁻¹, is 89% as strong as the strongest, so a small error could make them change places.", "The Born charges, as means over directions and each element's atoms, are 2.43 for Ba and −3.24 for P. A line's dipole needn't follow from the mean Born charges, since their principal values run from 1.90 to 2.91 for Ba and from −4.04 to −2.04 for P.", "The remaining notes are on the crystal's structure and ground state.", "Learned potentials relaxed some other structures of this formula and put them higher, and DFT didn't calculate them, so one may still be lower.", "At its size, the gap in r²SCAN+rVV10 is typically 20 to 40% too narrow, by our tests, and can be under half the real one."]}, "run_times": {"this_property": ["r²SCAN+rVV10 finite-difference Γ-point phonons with their ground state (56 atoms, 3×3×3 k-mesh): 45 min on 16 vCPUs (Intel Xeon).", "r²SCAN DFPT permittivity and Born charges with their ground state (56 atoms, 3×3×3 k-mesh, further k-points of its own for the field's response): 4.5 min on 16 vCPUs (Intel Xeon).", "Together these used 13 vCPU-hours."]}}